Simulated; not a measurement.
{"formula": "LaSc2Zr", "space_group": "Pmmm", "property": "electric field gradients and quadrupole couplings", "method": {"name": "r²SCAN", "program": "dft", "known_error": "In our tests on 74 crystals, 83 quadrupole couplings of various elements lay typically 10% from the measured ones, and within 25% four times in five, though small ones can be far off."}, "notes": ["The gradients are for atoms at rest. Vzz is the tensor's principal value of largest size. A coupling is the size of eQVzz/h, for the isotope's tabulated quadrupole moment Q (Stone, IAEA, INDC(NDS)-0833, 2021)."], "caution": "Some of these results are doubtful; see the notes after them.", "values": {"sites": {"La": {"Vzz_1e21_V_per_m2": 10.9, "asymmetry": 0.09, "isotope": "139La", "quadrupole_coupling_size_MHz": 54.4, "highest_NQR_line_MHz": 11.6}, "Sc": {"Vzz_1e21_V_per_m2": -1.33, "asymmetry": 0.28, "Vzz_axis": "along a", "isotope": "45Sc", "quadrupole_coupling_size_MHz": 7.08, "highest_NQR_line_MHz": 1.5}, "Zr": {"Vzz_1e21_V_per_m2": 6.55, "asymmetry": 0.9, "isotope": "91Zr", "quadrupole_coupling_size_MHz": 27.9, "highest_NQR_line_MHz": 7.49}}}, "structure": {"cell": {"a": 3.499, "b": 4.332, "c": 7.122}, "sites": [["La", "1a", 0, 0, 0], ["Sc", "2t", 0.5, 0.5, 0.2813], ["Zr", "1c", 0, 0, 0.5]], "relaxed_in": "r²SCAN", "starting_structure": "a calculated one from the Alexandria database"}, "ground_state": {"method": "r²SCAN", "program": "dft", "energy_above_hull_meV_per_atom": 110, "magnetic_order": "none"}, "notes_on_the_results": {"notes": ["At La and Zr, a coarser mesh of k-points may change the gradient by up to a quarter, or by 0.04 × 10²¹ V/m² where it is small.", "Where the asymmetry is near 1, Vzz's sign and axis say little."]}, "run_times": {"this_property": ["r²SCAN single point with electric field gradients, 2 runs (4 atoms): 6 s (3,536 k-points) and 38 s (9,108 k-points) on 16 vCPUs."]}}